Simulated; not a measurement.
{"formula": "CsNpPuO6", "space_group": "C2/m", "property": "band gap", "method": {"name": "HSE06, without phonons or spin–orbit coupling", "program": "dft", "known_error": "We have no test on such magnets, and in our tests on four magnetic dioxides of actinides HSE06 missed the measured gap by 0.3 eV on average."}, "notes": ["The least direct gap is taken within one spin.", "HSE06 with spin–orbit coupling isn't set up here for magnets.", "Spin–orbit coupling, which is left out, splits a partly filled f shell, and may change this gap markedly.", "Coordinates of k are in the reciprocal axes of the conventional cell.", "The remaining notes are on the crystal's structure and ground state.", "A partly filled 5f shell has several states in r²SCAN, and a calculation can end in one that is up to 0.1 eV per atom above the lowest, with another gap and another ranking of the magnetic orders. An order of the 5f electrons can distort a crystal far more here than it really does: in our tests it strained a cubic one by 3.5%.", "The ground state's moments on neptunium and plutonium are the spins alone, without the orbital moments that spin–orbit coupling brings. The real moments on neptunium and plutonium, and their order, may be quite different, or they may vanish.", "r²SCAN puts the filled 5f levels of neptunium and plutonium too high and the empty ones too low, so the real gap may be much wider than r²SCAN's, as it was by 1.5 to 2 eV in our tests of three dioxides.", "r²SCAN can choose the wrong magnetic order, or give one to a crystal that really has none."], "caution": "The crystal's structure or ground state is in some doubt; see the notes after the results.", "values": {"band_gap_eV": 2.35, "gap_type": "indirect", "valence_top_at": "zone-boundary point k = (1, 0, 0)", "conduction_bottom_at": "Γ", "least_direct_gap_eV": 2.44, "least_direct_gap_at": "Γ", "band_gap_with_spin_orbit_eV": null}, "structure": {"cell": {"a": 13.61, "b": 7.783, "c": 7.929, "beta": 125.38}, "sites": [["Cs", "4i", 0.3775, 0, 0.6382], ["Np", "2a", 0, 0, 0], ["Np", "2c", 0, 0, 0.5], ["Pu", "4e", 0.25, 0.25, 0], ["O", "4i", 0.0631, 0, 0.2941], ["O", "4i", 0.3188, 0, 0.0687], ["O", "8j", 0.1201, 0.1812, 0.6692], ["O", "8j", 0.1255, 0.1934, 0.0638]], "relaxed_in": "r²SCAN", "starting_structure": "a calculated one from the Alexandria database"}, "ground_state": {"method": "r²SCAN", "program": "dft", "energy_above_hull_meV_per_atom": 39, "band_gap_eV": 1.02, "magnetic_order": "ferrimagnetic", "kind_of_order_is_decided_in_this_method": false}, "notes_on_the_results": {"notes": ["Both edges belong to the majority spin.", "The remaining notes are on the crystal's structure and ground state.", "The crystal's relaxation began in space group Imma with 18 atoms in the primitive cell, and didn't keep that symmetry.", "The magnetic order is undecided, since the runs disagree on how the lowest states rank."]}, "run_times": {"this_property": ["HSE06 single point with band energies, 2 runs (18 atoms, 3×3×3 k-mesh, bands at 5 k-points, spin-polarised): 13 to 14 min each on 16 vCPUs (Intel Xeon).", "PBEsol+U single point, 2 runs (18 atoms, 2×2×2 k-mesh, spin-polarised): 32 to 51 s each on 4 vCPUs (Intel Xeon).", "PBEsol+U search for the lowest filling of the orbitals (18 atoms, 2×2×2 k-mesh, spin-polarised, light settings): 5.2 min on 4 vCPUs (Intel Xeon).", "Together these used 7.7 vCPU-hours."]}}